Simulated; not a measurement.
{"formula": "HfAl", "space_group": "Cmcm", "property": "optical response and colour of a metal", "method": {"name": "r²SCAN", "program": "dft", "known_error": "In our tests on 21 metals, its reflectance near 633 nm missed the measured one by 4 percentage points in the median, but by 19 to 28 in copper, TiN and AuAl₂, and in an earlier test by 38 in VN."}, "notes": ["The spectrum is that of independent particles, without local fields or spin–orbit coupling. The free electrons' damping isn't calculated, but taken as 0.1 eV. The transitions between bands are smeared by 0.1 eV, and their lifetimes, which would smooth peaks and dips, are left out.", "A reflectance is a flat surface's at normal incidence, and the colour is that of its mirror reflection in daylight. They and ε are means over polarisations. The film is free-standing and has that mean ε, and the sunlight is AM1.5G. The sphere is far smaller than the wavelength, and a value for a range is a mean over photon energy.", "The lowest plasmon is taken as the first energy at which ε₁ rises through zero with an ε₂ under 2, or under 5 if that zero is sharp. The strongest peak of energy loss can lie far higher. Over 8 eV ε₁ often grazes zero, so the plasmon can be many eV wide, and another zero could have counted. Its energy hasn't been tested against measurement."], "caution": "The crystal's structure or ground state is in some doubt; see the notes after the results.", "structure": {"cell": {"a": 3.25, "b": 10.818, "c": 4.272}, "sites": [["Hf", "4c", 0, 0.1627, 0.25], ["Al", "4c", 0, 0.4298, 0.25]], "relaxed_in": "r²SCAN", "starting_structure": "a calculated one from the Materials Project"}, "values": {"unscreened_plasma_energy_of_free_electrons_eV": 4.81, "least_unscreened_plasma_energy_over_polarisations_eV": 3.55, "polarisation_of_plasmon_and_onset": "along a", "lowest_plasmon_eV": 17.22, "interband_onset_eV": null, "reflectance_percent": {"450 nm": 46, "550 nm": 48, "633 nm": 49, "650 nm": 50}, "permittivity_at_633_nm": {"ε1": 3.7, "ε2": 18}, "interband_ε2": {"0.5 eV": 30, "0.75 eV": 24, "1 eV": 22, "1.25 eV": 18, "1.5 eV": 17, "2 eV": 17, "3 eV": 13, "5 eV": 11}, "colour_CIELAB": {"L*": 75, "a*": 0, "b*": 2, "C*": 2}, "sunlight_absorbed_by_an_opaque_piece_percent": 46, "daylight_through_a_10_nm_film_percent": 27, "width_of_hyperbolic_range_eV": 0.0, "absorption_of_a_small_sphere_in_water_um2_per_um3": {"400 to 700 nm": 15, "700 to 1350 nm": 6.2}, "mean_interband_ε2_from_800_to_2500_nm": 22}, "ground_state": {"method": "r²SCAN", "program": "dft", "energy_above_hull_meV_per_atom": 20, "magnetic_order": "none"}, "notes_on_the_results": {"notes": ["The free electrons' plasma energy is 4.81 eV (6.5 along a, 3.6 along b and 3.8 along c). The plasmon is given for light polarised along a, where the crystal conducts best. That polarisation's ε₁ first rises through zero at 3.17 eV, but with an ε₂ of 10 that is too damped to count as a plasmon. The lowest zero that is sharp, or has little loss, is the plasmon at 17.22 eV.", "For light polarised along a, the ε₂ of the transitions between bands is already over 1 at 0.3 eV, the lowest energy that is looked at, so no onset is given. A clear window, in which it stays under 1 just above the plasmon, is looked for only where the plasmon lies under 5 eV.", "At 633 nm, by axis, ε is −1.6 + 15i along a, 2.9 + 15i along b and 9.7 + 23i along c. Depending on the polarisation, it reflects 52% along a, 45% along b and 51% along c, a contrast of 6 points by the unrounded values.", "The absorption of a small sphere of it in water has no strong, clear peak between 0.5 and 5 eV, but rises to 50 μm² per μm³ by 5 eV. The sphere's plasmon needs ε₁ near −3.5 and a small ε₂.", "From 0.75 eV to 3.16 eV, ε₁ is negative for one polarisation and positive for another, and that is the widest of several such stretches. But to count as hyperbolic it has to be larger in size than ε₂ in both, and no such range is 0.05 eV wide. Within that stretch it comes nearest at 1.49 eV, where ε is −8.6 + 15i along a, 3.7 + 20i along b and 11 + 18i along c.", "The remaining notes are on the crystal's structure and ground state.", "Learned potentials relaxed some other structures of this formula and put them higher, and DFT didn't calculate them, so one may still be lower."]}, "run_times": {"this_property": ["r²SCAN single point with independent-particle optics (4 atoms, 750 k-points, 33 empty bands): 6.7 min on 4 vCPUs (AMD EPYC)."]}}